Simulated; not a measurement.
{"formula": "Sr2CaBN3", "space_group": "P4/mmm", "property": "point defect", "of": {"defect": "La on Ca's site"}, "method": {"name": "HSE06 supercell at one k-point, with the atoms held where r²SCAN left them after a search in PBEsol, and corrected for its size", "program": "VASP 6.6.1, with our DFT code for the band gap and the permittivities, and pydefect 0.10.1 for the correction"}, "notes": ["Charges from +1 to −3 were calculated, in a supercell of 56 atoms whose images lie 10.5 Å apart. There, at one mean-value k-point, away from Γ, VASP relaxed 20 defect structures with PBEsol, and then, with r²SCAN, the best at each charge that the defect held. A relaxation stops, often at its first step in the second functional, once it is predicted to gain under 4 meV more in the first or 8 meV in the second, and that gain is counted. One that runs out of steps may have up to 50 meV left. The size correction (after Kumagai and Oba) uses a static permittivity of 24 to 124 by axis.", "Where La has a partly filled d or f shell, its levels are less sure, since its structures and spins come from semilocal functionals, and a hybrid too can misplace such a shell.", "Only the nearest neighbours are listed, so longer bonds may be left out.", "A shallow level's depth isn't the hybrid's own, since the model takes its mass and permittivity from the study in r²SCAN.", "The remaining notes are on the crystal's structure and ground state.", "The gap in r²SCAN is typically 20 to 30% too narrow, by our tests."], "structure": {"cell": {"a": 3.716, "c": 8.379}, "sites": [["Sr", "2g", 0, 0, 0.2849], ["Ca", "1c", 0.5, 0.5, 0], ["B", "1d", 0.5, 0.5, 0.5], ["N", "1a", 0, 0, 0], ["N", "2h", 0.5, 0.5, 0.3392]], "relaxed_in": "r²SCAN", "starting_structure": "a calculated one, made by putting other elements into a structure from the Materials Project or the Crystallography Open Database and relaxing it with the learned potential PET-OMat"}, "values": {"host_band_gap_eV": 1.7, "stable_charges": [1, 0], "transition_levels": [{"charges": "+1/0", "above_valence_band_eV": 1.7, "below_conduction_band_eV": 0.0, "kind": "shallow donor"}]}, "ground_state": {"method": "r²SCAN", "program": "our DFT code", "energy_above_hull_meV_per_atom": 18, "magnetic_order": "none"}, "notes_on_the_results": {"notes": ["VASP then ran HSE06 on two of the defect's structures and on the perfect cell, with the atoms held. Those are the states that were stable in r²SCAN or might become so, with any other spin that lay lowest in PBEsol but that neither of the two could hold, and the hybrid hasn't tested any other charge. The valence-band top is the perfect cell's highest level, moved by r²SCAN's step from its k-point to the true top, and the gap of 1.7 eV is HSE06's by our DFT code.", "As the Fermi level rises through the gap, the defect's charge goes from +1 to 0. (+1/0) is shallow: no deeper state of its electron was found, and a hydrogen-like model with a calculated band mass of 0.34 free-electron masses binds it by under 0.01 eV. No negative state was found to be stable in the gap.", "Counting from the valence-band top, the study from r²SCAN's energies, in the same gap, has (+1/0) shallow, under 0.01 eV from the conduction-band bottom by a hydrogen-like model.", "At a charge of +1, it has 6 N at 2.57 to 2.81 Å, where Ca had 6 N at 2.63 to 2.84 Å."], "on_the_method": {"known_error": "Twenty donors' levels were 0.13 eV from measured ones on average, but the eight deeper than 0.1 eV were 0.3 off and the worst 1.2."}}, "run_times": {"this_property": ["Our DFT code, r²SCAN single point (7 atoms, 72 k-points): 5 s on 4 vCPUs (AMD EPYC).", "Our DFT code, HSE06 single point with band energies (7 atoms, 128 k-points, bands at 1 k-point): 24 s on 16 vCPUs (AMD EPYC).", "Our DFT code, r²SCAN single point with band energies (7 atoms, 216 k-points, bands at 4 k-points): 5 s on 4 vCPUs (AMD EPYC).", "Our DFT code, r²SCAN DFPT Γ-point phonons, permittivity and Born charges with their ground state (7 atoms, 196 k-points, further k-points of its own for the field's response): 16 s on 16 vCPUs (AMD EPYC).", "Our DFT code, r²SCAN DFPT Γ-point phonons with their ground state (7 atoms, 768 k-points): 27 s on 16 vCPUs (AMD EPYC).", "pydefect, finite-size charge corrections, 27 runs: 2 to 4 s each on 4 vCPUs, summing to 71 s.", "Its runs, timed or not, include those on the perfect crystal, and the semilocal search for the defect's structures."]}}